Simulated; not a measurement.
{"formula": "Zr5Ru4Al", "space_group": "P4/mmm", "property": "Bader charges", "method": {"name": "r²SCAN, with Bader's analysis of the density", "program": "our DFT code", "known_error": "In our tests on over 100 crystals, our DFT code's and VASP's mean charges of an element differed by 0.01 e in the median, and by about 0.3 e at most, in perchlorates, where our DFT code's match a calculation with all the electrons."}, "notes": ["Sites are numbered by element in the order of the structure's list, and are given only where an element's atoms differ by 0.05 e or more.", "A Bader charge is not an oxidation state: in a salt it's usually smaller, and in an alloy it also counts how the atoms share the space.", "Our own script averages the atoms' charges, and gives any maximum of the density on a bond between two like atoms of a non-metal or metalloid to those atoms.", "Electrons between the atoms, as in an electride, count as an atom's unless the density has a maximum there."], "structure": {"cell": {"a": 3.26, "c": 16.661}, "sites": [["Zr", "1a", 0, 0, 0], ["Zr", "2g", 0, 0, 0.1951], ["Zr", "2g", 0, 0, 0.3889], ["Ru", "2h", 0.5, 0.5, 0.0974], ["Ru", "2h", 0.5, 0.5, 0.2924], ["Al", "1d", 0.5, 0.5, 0.5]], "relaxed_in": "r²SCAN", "starting_structure": "a calculated one from the Alexandria database"}, "values": {"mean_charges_e": {"Zr": 1.42, "Ru": -1.56, "Al": -0.84}, "charges_of_unlike_sites_e": {"Zr1": 1.55, "Zr2": 1.55, "Zr3": 1.22}, "mean_basin_volumes_Å3": {"Zr": 13.9, "Ru": 21.6, "Al": 21.1}}, "ground_state": {"method": "r²SCAN", "program": "our DFT code", "energy_above_hull_meV_per_atom": 53, "magnetic_order": "none"}, "run_times": {"this_property": ["Our DFT code, r²SCAN single point with Bader charges (10 atoms, 484 k-points): 17 s on 4 vCPUs (AMD EPYC)."]}}